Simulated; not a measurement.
{"capacitor": "A film of polar (Pca2₁) ZrO₂ (111), 8 cation planes thick, at the polar bulk's lattice, between Ru(0001) electrodes", "model": "It's a periodic stack at 0 K, which starts as one domain with abrupt, coherent interfaces, though the search may move their outermost anions. One slab of the electrode joins the film's top to the next image's bottom, which shorts the capacitor. The cell's area is 45.7 Å², each plane has 4 of the film's cations, and the electrodes are strained onto it. Unless a change is named, the film starts stoichiometric, with each face ending in a whole plane of O, one for each outermost cation. Its polar axis is at about 55° to its normal. Polarisation is counted from the cubic fluorite's, with every O kept between its two planes of cations.", "method": "Plane-wave PAW DFT in VASP 6.6.1 at 520 eV, with 4 irreducible k-points, Gaussian smearing of 0.15 eV and no spin. For each face the learned potential PET-MAD proposed structures, from a basin-hopping search of the registry and the outermost atoms' places, at one orientation of the electrode. Where it found several low ones, they were ranked by three DFT steps each, in a film of 4 cation planes whose middle was held as in the bulk. The whole stack's atoms and its third cell vector were then relaxed in r²SCAN+rVV10, with PET-MAD proposing the steps. Every other method is a single point on that structure. A barrier is the distance from the Fermi level to the film's band edge, extrapolated to its outermost cations along the straight line of the electrostatic potential at its middle's atoms, whose slope is the field. In a polar (001) fluorite that line is fitted with a tail from each face, which falls to 31% a plane, so its field is the one that the middle would have without the faces' distortions. r²SCAN+rVV10's edges are those of a crystal that repeats the film's middle, on a Γ-centred mesh and without spin–orbit coupling. Each other method's edges are those, moved by its difference from r²SCAN+rVV10 in the bulk. r²SCAN+rVV10, PBEsol, LDA and RPBE, whose gaps are too small, are each self-consistent in the whole stack, as is TASK, whose gap is wider. The values with HSE06's edges keep r²SCAN+rVV10's potential and Fermi level in the stack. The polarisation is the Berry phase of the crystal that repeats the middle, and the displacement field adds the electrons' response to the film's field, by PBEsol's optical permittivity. A layer's offset is null where it lacks a fifth or more of the bulk's anions. A contact is a pair within 1.2 times the sum of its covalent radii, and isn't a bond where anions lie between two metals.", "known_errors": "These ideal interfaces miss our marks against measured ones, which are rough, oxidised and full of defects. Our 52 barriers with HSE06's edges are a mean of 0.6 eV (28%) off, counting three that we couldn't calculate as wholly wrong, and their changes between electrodes 0.47 eV (94%), with 71% of signs right. In GaN the Fermi level always came out too near the valence band, by up to 1.2 eV. In our own tests, HSE06 in the whole stack differed from its edges alone by a mean of 0.15 eV, and by up to 0.7 (25%). An electrode twice as thick moved two stacks' barriers by up to 0.07 eV (3%), and Quantum ESPRESSO matched VASP's PBEsol barriers to a mean of 0.01 eV (under 1%). The barriers' changes on switching also miss our mark. Eight are a mean of 0.7 eV (130%) from measured ones, which is worse than guessing no change. SrRuO₃'s screening length on BaTiO₃ is 2.1 and 3.4 times two measured ones. An electrode twice as thick moved two stacks' changes by 0.05 eV (14 and 10%). Faces of nearly the same energy can have very different barriers, and the search can miss a lower one. Between HfO₂, Hf₀.₅Zr₀.₅O₂ and ZrO₂ on one electrode, beyond the usual shift between those films, 30% of the barriers differed by over 0.25 eV (14% of their mean), and the worst by 2.5 eV, which can reverse the change on switching. So such a difference may come from the face that was found, and not from the film or electrode.", "numerical_checks": "The relaxation took 5 DFT points, and left a largest force of 0.016 eV/Å. A single point with spin ended with no moment over 0.05 µB. A finer k-mesh moves PBEsol's barriers by up to 0.005 eV (0.1% of its gap), and the voltage across the film from 0.228 to 0.224 V (by 2%).", "the_film's_bulk": {"lattice": "stress-free", "atoms_in_its_cell": 12, "that_cell's_r²SCAN+rVV10_edges_A": [5.269, 5.059, 5.081], "angles_deg": [90.0, 90.0, 90.0], "gaps_eV": {"r²SCAN+rVV10": 4.39, "PBEsol": 3.83, "LDA": 3.79, "RPBE": 3.93, "TASK": 5.1, "HSE06": 5.53}, "the_polar_phase's_r²SCAN+rVV10_polarisation_across_the_film_uC_per_cm2": 31.7, "its_PBEsol_optical_permittivity": 5.53}, "the_electrodes": {"crystal": "hcp Ru", "face": "Ru(0001)", "r²SCAN+rVV10_bulk_a_b_c_A": [2.699, 2.699, 4.255], "principal_strains_to_fit_the_film_percent": [3.1, 0.4], "atomic_planes": 6, "atoms_in_its_first_plane": {"Ru": 7}}, "on_switching": {"about": "The downward state is the upward one inverted. Each polarity has its own lowest interfaces, so these include any change in their bonding or registry, which a real electrode may not follow. The effective screening length is ε₀ times the barrier's change over the displacement field's, and is negative where that bonding outweighs the imperfect screening.", "either_electrode": {"electron_barrier_with_the_polarisation_pointing_away_less_towards_it_eV": {"r²SCAN+rVV10": -0.26, "PBEsol": -0.23, "LDA": -0.23, "RPBE": -0.23, "TASK": -0.28, "the_methods_agree_in_sign": "yes", "PBEsol_on_a_finer_k-mesh": -0.22}, "r²SCAN+rVV10_effective_screening_length_A": -0.033}}, "polarised_upwards": {"outcome": "It stays polar, with 109% of the bulk's polarisation across its middle.", "between_the_outermost_cation_planes_A": 20.73, "barriers_at_the_bottom_and_top_eV": {"HSE06's edges on r²SCAN+rVV10's line-up": {"for_electrons": [2.04, 2.3], "for_holes": [3.48, 3.22]}, "r²SCAN+rVV10": {"for_electrons": [1.63, 1.89], "for_holes": [2.75, 2.49]}, "PBEsol": {"for_electrons": [1.38, 1.61], "for_holes": [2.44, 2.21]}, "LDA": {"for_electrons": [1.34, 1.56], "for_holes": [2.44, 2.21]}, "RPBE": {"for_electrons": [1.44, 1.67], "for_holes": [2.48, 2.25]}, "TASK": {"for_electrons": [1.96, 2.24], "for_holes": [3.13, 2.85]}, "PBEsol_on_a_finer_k-mesh": {"for_electrons": [1.38, 1.6], "for_holes": [2.44, 2.21]}}, "upward_field_in_the_film_MV_per_cm": {"r²SCAN+rVV10": 1.3, "PBEsol": 1.1, "LDA": 1.1, "RPBE": 1.1, "TASK": 1.3}, "r²SCAN+rVV10_in_the_middle": {"upward_polarisation_of_its_structure_at_no_field_uC_per_cm2": 34.5, "upward_displacement_field_uC_per_cm2": 35.1, "strain_across_the_film_percent": 0.0}, "r²SCAN+rVV10_cation_planes_from_the_bottom": {"height_A": [0.0, 2.98, 5.94, 8.9, 11.87, 14.83, 17.79, 20.73], "cations'_offset_above_their_layer's_anions_A": [0.16, 0.19, 0.18, 0.18, 0.18, 0.18, 0.18, 0.23], "that_offset_in_the_bulk_A": [0.17, 0.17, 0.17, 0.17, 0.17, 0.17, 0.17, 0.17], "states_at_the_Fermi_level_per_eV_and_cation": [0.088, 0.0047, 0.00025, 1.7e-05, 1.6e-05, 0.00031, 0.0055, 0.11], "nearest_phase_of_each_layer": ["polar upwards", "polar upwards", "polar upwards", "polar upwards", "polar upwards", "polar upwards", "polar upwards", "polar upwards, but distorted"], "cations'_mean_Bader_charge_e": [2.58, 2.68, 2.68, 2.68, 2.68, 2.68, 2.68, 2.52]}, "r²SCAN+rVV10_interfaces": {"bottom": {"outermost_cations_to_the_electrode's_first_plane_A": 2.89, "that_plane's_buckling_A": 0.16, "outermost_non-metals'_heights_beyond_those_cations_A": {"O": [0.73, 0.82, 0.85, 0.98]}, "contacts_from_the_film_to_the_electrode": [{"pair": "O–Ru", "per_nm2": 10.9, "shortest_and_mean_A": [1.98, 2.17]}, {"pair": "Zr–Ru", "per_nm2": 32.8, "shortest_and_mean_A": [2.95, 3.44]}], "Bader_charge_of_the_electrode's_nearer_half_e_per_nm2": 1.38, "outermost_non-metals'_mean_Bader_charges_e": {"O": -1.25}, "search": "Of 192 structures relaxed on PET-MAD, no other was distinct and low enough to try in DFT."}, "top": {"outermost_cations_to_the_electrode's_first_plane_A": 2.8, "that_plane's_buckling_A": 0.15, "outermost_non-metals'_heights_beyond_those_cations_A": {"O": [-0.31, 0.66, 0.73, 0.79]}, "contacts_from_the_film_to_the_electrode": [{"pair": "O–Ru", "per_nm2": 6.6, "shortest_and_mean_A": [2.03, 2.08]}, {"pair": "Zr–Ru", "per_nm2": 30.6, "shortest_and_mean_A": [2.96, 3.36]}], "Bader_charge_of_the_electrode's_nearer_half_e_per_nm2": -0.71, "outermost_non-metals'_mean_Bader_charges_e": {"O": -1.28}, "search": "PET-MAD relaxed 192 structures, and DFT tried 4. In J/m² over the chosen one they had 0.01, 0.00, 0.11, 0.26 in r²SCAN+rVV10, roughly, and -0.00, 0.00, 0.07, 0.27 on PET-MAD."}}, "r²SCAN+rVV10_structure": {"formula": "O64Zr32Ru42", "cell_A": [[-3.504, 6.256, 0.0], [-7.305, 0.0, 0.0], [-1.822, -0.591, 36.805]], "only_these_atoms_are_printed": "those from 0.7 Å inside the outermost cations' planes to 3.7 Å outside", "atoms_x_y_z_A": "Ru -5.82 2.96 -2.95; Ru -7.86 4.71 -2.94; Ru -3.79 1.14 -2.92; Ru -6.33 0.37 -2.91; Ru -1.16 2.00 -2.88; Ru -3.27 3.84 -2.83; Ru -5.34 5.60 -2.79; O -7.84 4.48 -0.98; O -1.05 1.61 -0.85; O -5.62 1.05 -0.82; O -3.29 4.19 -0.73; O -5.48 5.35 -0.43; Zr -3.51 6.20 -0.10; Zr -5.19 3.18 -0.07; Zr -7.35 6.22 -0.01; Zr -8.96 3.22 0.18; O -3.52 1.99 0.52; O -8.51 3.54 20.18; O -4.84 1.55 20.42; Zr -2.93 2.29 20.62; Zr -6.72 2.30 20.72; Zr -8.05 5.57 20.78; Zr -4.59 5.62 20.81; O -6.25 4.38 21.39; O -9.95 5.96 21.46; O -1.21 1.41 21.52; Ru -5.63 4.68 23.44; Ru -10.11 5.66 23.49; Ru -3.51 2.96 23.51; Ru -1.43 1.25 23.54; Ru -4.07 0.35 23.54; Ru -8.15 3.87 23.56; Ru -6.05 2.09 23.59"}}, "run_times": ["r²SCAN+rVV10 relaxation of the film's bulk crystal in VASP (12 atoms): 715 s on 32 vCPUs (AMD EPYC).", "r²SCAN+rVV10, PBEsol, LDA, RPBE, TASK band edges of the film's bulk crystal in VASP (12 atoms): 106 s on 32 vCPUs (AMD EPYC).", "HSE06 band edges of the film's bulk crystal in VASP (12 atoms): 2,530 s on 32 vCPUs (AMD EPYC).", "r²SCAN+rVV10 Berry phases and PBEsol optical permittivity of the film's bulk crystal in VASP (12 atoms): 964 s on 32 vCPUs (AMD EPYC).", "r²SCAN+rVV10 relaxation of an electrode's bulk crystal in VASP (2 atoms): 217 s on 16 vCPUs (AMD EPYC).", "search for an interface's structure with the learned potential PET-MAD, 2 runs (78 atoms): 400 to 442 s each on 32 vCPUs (AMD EPYC).", "first relaxation of a capacitor with the learned potential PET-MAD, 5 runs (90 to 138 atoms): 13 to 21 s each on 8 vCPUs (AMD EPYC, Intel Xeon).", "r²SCAN+rVV10 relaxation of a capacitor in VASP, with steps from PET-MAD, 5 runs (90 to 138 atoms): 1,724 to 3,982 s each on 32 vCPUs (AMD EPYC).", "r²SCAN+rVV10 single point of a capacitor in VASP, with Bader charges by critic2 (138 atoms): 1,047 s on 32 vCPUs (AMD EPYC).", "PBEsol, LDA, RPBE single points of a capacitor in VASP (138 atoms): 1,898 s on 32 vCPUs (AMD EPYC).", "PBEsol single point of a capacitor in VASP (138 atoms): 1,241 s on 32 vCPUs (AMD EPYC).", "r²SCAN+rVV10 single point of a capacitor with spin in VASP (138 atoms): 5,785 s on 32 vCPUs (AMD EPYC).", "TASK single point of a capacitor in VASP (138 atoms): 1,788 s on 32 vCPUs (AMD EPYC).", "r²SCAN+rVV10 band edges and Berry phase of a crystal that repeats the film's middle in VASP (12 atoms): 127 s on 32 vCPUs (AMD EPYC)."]}